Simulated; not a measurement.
{"formula": "Ti5WAl2", "space_group": "I4/mmm", "property": "relaxed structure and formation energy", "method": {"name": "r²SCAN", "program": "dft", "known_error": "On alloys and other crystals with few anions or none in our tests, it missed measured formation enthalpies by 0.05 eV per atom and volumes by 1.5% on average. Its competing phases and elements may have used any of our builds. Put on one zero, their energies agreed within 0.13 meV per atom in nine of ten, but about one magnetic run in fifty ended in another state."}, "notes": ["A learned potential took the relaxation's first steps, and DFT finished it. No distortion of lower symmetry was looked for, except any that an order of spins or orbitals brings, so the crystal may be unstable against one.", "The values with spin–orbit coupling rest on a further run, with no atom moved and the spins started along c. All the others leave it out.", "The hull is built from a list of measured and predicted phases of these elements, in the same method. Most of those were relaxed by a learned potential and then loosely by DFT, which in a few left the potential's cell as it was.", "In our tests the cohesive energies of 22 transition metals missed by 0.4 eV per atom on average, and a compound carries its elements' errors in proportion.", "The states at the Fermi level are averaged over about 0.1 eV.", "A label such as Ti1 counts that element's sites, in the structure's order.", "The formation energy is relative to ω-Ti (lower in r²SCAN than its usual form), bcc W and fcc Al.", "Our list of phases has no other structure of this formula, so none was compared.", "r²SCAN can give a metal moments that are too large, or that the real one lacks, and can choose the wrong order."], "caution": "Some of these results are doubtful; see the notes after them.", "values": {"formation_energy_eV_per_atom": -0.259, "energy_above_hull_meV_per_atom": 36, "cohesive_energy_eV_per_atom": 5.08, "band_gap_eV": 0.0, "states_at_fermi_level_per_eV_per_atom": 0.45, "unenhanced_sommerfeld_coefficient_mJ_per_K2_per_mol_of_atoms": 1.06, "density_g_per_cm3": 6.02, "volume_Å3_per_atom": 16.45, "magnetic_order": "antiferromagnetic", "kind_of_order_is_decided_in_this_method": true, "net_moment_μB_per_formula_unit": 0.0, "formation_energy_with_spin_orbit_eV_per_atom": -0.253, "band_gap_with_spin_orbit_eV": 0.0, "states_at_fermi_level_with_spin_orbit_per_eV_per_atom": 0.47, "dimensions_of_bonding": 3, "is_polar": false, "nearest_neighbours_Å": {"Ti–Ti": 2.75, "Ti–W": 2.75, "Ti–Al": 2.79}, "neighbours": {"Ti1": "8 Ti at 2.75 Å, 2 Al at 3.10 Å and 4 W at 3.27 Å", "Ti2": "8 Ti at 2.75 to 3.27 Å, 2 W at 2.75 Å and 4 Al (2 at 2.79 and 2 at 2.82 Å)", "W": "12 Ti (8 at 2.75 and 4 at 3.27 Å) and 2 Al at 3.05 Å", "Al": "9 Ti (4 at 2.79, 4 at 2.82 and 1 at 3.10 Å), 1 W at 3.05 Å and 4 Al at 3.27 Å"}, "lowest_mixture_of_other_formulas": [{"formula": "Ti3Al", "space_group": "P6_3/mmc", "share_of_atoms": 0.5, "formation_energy_eV_per_atom": -0.296, "structure_is_from": "the Materials Project"}, {"formula": "Ti2WAl", "space_group": "P4/mmm", "share_of_atoms": 0.5, "formation_energy_eV_per_atom": -0.294, "structure_is_from": "OQMD"}], "energy_above_that_mixture_meV_per_atom": 36}, "structure": {"cell": {"a": 4.625, "c": 12.299}, "sites": [["Ti", "2a", 0, 0, 0], ["Ti", "8g", 0, 0.5, 0.1206], ["W", "2b", 0, 0, 0.5], ["Al", "4e", 0, 0, 0.2519]], "relaxed_in": "r²SCAN", "before_relaxation": {"source": "a calculated one from the Alexandria database", "space_group": "I4/mmm", "cell": {"a": 4.618, "c": 12.353}, "sites": [["Ti", "2a", 0, 0, 0], ["Ti", "8g", 0, 0.5, 0.1209], ["W", "2b", 0, 0, 0.5], ["Al", "4e", 0, 0, 0.2509]]}}, "notes_on_the_results": {"notes": ["In its magnetic order, a distortion strains the crystal by up to 0.2%, which is averaged out in the structure that is given."]}, "run_times": {"relaxation_and_ground_state": ["The learned potential PET-MAD, first guess at the structure, which DFT may not use (8 atoms): 19 s on 4 vCPUs (AMD EPYC).", "r²SCAN single point, 6 runs (8 atoms): from 7 s (75 k-points, spin-polarised) to 21 s (800 k-points, spin-polarised) on 4 vCPUs (Intel Xeon), summing to 69 s.", "r²SCAN single point, 5 runs (16 atoms, spin-polarised): from 9 s (200 k-points, light settings) to 30 s (288 k-points, light settings) on 16 vCPUs (AMD EPYC), summing to 83 s.", "r²SCAN relaxation, 2 runs (spin-polarised, 5 steps): 7 s (8 atoms, 256 k-points) and 14 s (16 atoms, 144 k-points) on 16 vCPUs (AMD EPYC).", "r²SCAN single point with band energies (16 atoms, 320 k-points, bands at 166 k-points, spin-polarised): 37 s on 16 vCPUs (AMD EPYC).", "r²SCAN single point with density of states (16 atoms, 90 k-points, 720-point k-mesh for the density of states, spin-polarised): 21 s on 16 vCPUs (AMD EPYC).", "r²SCAN+SOC single point with density of states (16 atoms, 90 k-points, 720-point k-mesh for the density of states): 53 s on 16 vCPUs (AMD EPYC).", "Together these used 63 vCPU-minutes."]}}